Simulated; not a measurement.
{"formula": "SrN", "space_group": "C2/m", "property": "orbital make-up of the electronic states", "method": {"name": "r²SCAN, with Löwdin's projections of the states", "program": "our DFT code", "known_error": "In our tests on 61 crystals, our DFT code and VASP agreed within 0.05 eV on a centre and 1 point on a share nine times in ten, but another choice of orbitals often changes a share by 10 to 60% of itself, and typically moves a centre by 0.1 eV, or by 0.3 for an early metal's d and 0.7 for a metal's p."}, "notes": ["Our DFT code projects the states on free atoms' orbitals, made orthogonal by Löwdin's method, and our own script averages over energy, so counts and shares are approximate.", "A shell's centre is the mean energy of the middle 80% of its filled states, over all its element's atoms, and its marks are the means around their 10% and 90% points. Its count includes its share of the bonds, so a formally empty shell has one too.", "What a shell has below the lowest energy that is counted, as in the 2s bands of N, O and F, is left out, so its count can be short.", "Energies are from the valence-band top, and states are counted down to −12 eV. A shell may have gaps between its marks, so its centre is a mean and needn't be a level. Weight in a distant band can pull a mark far out, and the centre too.", "The shares of the highest filled and the lowest empty state are means over any states that are degenerate with them. Those within 0.3 eV can differ, since a flatter band nearby can outweigh that state.", "The rest of the states lies in shells that aren't named, such as most elements' outer s, or in no orbital, as between the atoms. Most metals' empty p shells aren't projected on, so their neighbours' counts and shares take in part of that weight.", "The empty d shell of Sr is projected on for the shares, and not for the counts.", "The d shell of Sr is wide enough to take in part of the neighbours' states, so its weight in the filled states can be too high.", "The remaining notes are on the crystal's structure and ground state.", "r²SCAN can choose the wrong magnetic order, or give one to a crystal that really has none."], "caution": "The crystal's structure or ground state is in some doubt; see the notes after the results.", "structure": {"cell": {"a": 13.495, "b": 3.79, "c": 6.704, "beta": 94.39}, "sites": [["Sr", "4i", 0.144, 0, 0.4114], ["Sr", "4i", 0.3459, 0, 0.1121], ["N", "4i", 0.2545, 0, 0.7515], ["N", "4i", 0.4781, 0, 0.4156]], "relaxed_in": "r²SCAN", "starting_structure": "a measured one from the Crystallography Open Database"}, "values": {"filled_shells": {"N 2p": {"electrons_per_atom": 4.3, "centre_eV": -2.37, "lower_mark_eV": -7.0, "upper_mark_eV": -0.3}}, "shares_within_0.3_eV_of_the_valence_band_top_percent": {"N 2p": 73, "Sr 4d": 21, "the rest": 6}, "shares_within_0.3_eV_of_the_conduction_band_bottom_percent": {"Sr 4d": 40, "N 2p": 36, "the rest": 24}, "shares_of_the_highest_filled_state_percent": {"N 2p": 80, "Sr 4d": 17, "the rest": 3}, "shares_of_the_lowest_empty_state_percent": {"N 2p": 41, "Sr 4d": 26, "the rest": 34}}, "ground_state": {"method": "r²SCAN", "program": "our DFT code", "energy_above_hull_meV_per_atom": 0, "magnetic_order": "antiferromagnetic"}, "notes_on_the_results": {"notes": ["The remaining notes are on the crystal's structure and ground state.", "Where a spin is spread over several atoms, as here, the gap in r²SCAN was typically about half of HSE06's in our tests."]}, "run_times": {"this_property": ["Our DFT code, r²SCAN single point with density of states, 2 runs (16 atoms, 5×5×5 k-mesh, 9×9×9 k-mesh for the density of states, spin-polarised): 59 to 72 s each on 16 vCPUs (AMD EPYC).", "Of these, the runs added for the analysis of the shells used 16 vCPU-minutes.", "Of these, the runs added for the analysis of the band edges used 19 vCPU-minutes."]}}